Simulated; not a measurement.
{"formula": "V3Mo2Ru", "space_group": "Cmmm", "property": "relaxed structure and formation energy", "method": {"name": "r²SCAN", "program": "dft", "known_error": "On alloys and other crystals with few anions or none in our tests, it missed measured formation enthalpies by 0.05 eV per atom and volumes by 1.5% on average. Its competing phases and elements may have used any of our builds. Put on one zero, their energies agreed within 0.13 meV per atom in nine of ten, but about one magnetic run in fifty ended in another state."}, "notes": ["A learned potential took the relaxation's first steps, and DFT finished it. No distortion of lower symmetry was looked for, except any that an order of spins or orbitals brings, so the crystal may be unstable against one.", "The hull is built from a list of measured and predicted phases of these elements, in the same method. Most of those were relaxed by a learned potential and then loosely by DFT, which in a few left the potential's cell as it was.", "In our tests the cohesive energies of 22 transition metals missed by 0.4 eV per atom on average, and a compound carries its elements' errors in proportion.", "The states at the Fermi level are averaged over about 0.1 eV.", "A label such as V1 counts that element's sites, in the structure's order.", "The formation energy is relative to bcc V, bcc Mo and hcp Ru.", "Our list of phases has no other structure of this formula, so none was compared."], "values": {"formation_energy_eV_per_atom": -0.258, "energy_above_hull_meV_per_atom": 3, "cohesive_energy_eV_per_atom": 5.52, "band_gap_eV": 0.0, "states_at_fermi_level_per_eV_per_atom": 0.55, "unenhanced_sommerfeld_coefficient_mJ_per_K2_per_mol_of_atoms": 1.29, "density_g_per_cm3": 8.84, "volume_Å3_per_atom": 13.96, "magnetic_order": "none", "dimensions_of_bonding": 3, "is_polar": false, "nearest_neighbours_Å": {"V–Ru": 2.61, "V–Mo": 2.62}, "neighbours": {"V1": "6 Mo (2 at 2.62, 2 at 2.63 and 2 at 2.64 Å), 2 Ru at 2.63 Å and 6 V (1 at 3.02, 4 at 3.04 and 1 at 3.05 Å)", "V2": "3 Ru (1 at 2.61 and 2 at 2.62 Å), 5 Mo (1 at 2.62, 3 at 2.63 and 1 at 2.64 Å) and 6 V (2 at 3.02, 1 at 3.03 and 3 at 3.04 Å)", "Mo1": "8 V (4 at 2.63 and 4 at 2.64 Å) and 6 Mo (2 at 3.03 and 4 at 3.04 Å)", "Mo2": "8 V (4 at 2.62 and 4 at 2.63 Å), 2 Mo at 3.03 Å and 4 Ru at 3.04 Å", "Mo3": "8 V (2 at 2.62, 4 at 2.63 and 2 at 2.64 Å), 4 Mo (2 at 3.02 and 2 at 3.04 Å) and 2 Ru at 3.03 Å", "Ru": "8 V (2 at 2.61, 4 at 2.62 and 2 at 2.63 Å), 2 Ru at 3.01 Å and 4 Mo (2 at 3.03 and 2 at 3.04 Å)"}, "lowest_mixture_of_other_formulas": [{"formula": "V4Mo3Ru", "space_group": "P4/mmm", "share_of_atoms": 0.667, "formation_energy_eV_per_atom": -0.238, "structure_is_by_analogy": true}, {"formula": "V2MoRu", "space_group": "Fm-3m", "share_of_atoms": 0.333, "formation_energy_eV_per_atom": -0.309, "structure_is_from": "the Materials Project"}], "energy_above_that_mixture_meV_per_atom": 3}, "structure": {"cell": {"a": 4.288, "b": 12.878, "c": 6.068}, "sites": [["V", "4k", 0, 0, 0.2515], ["V", "8n", 0, 0.3327, 0.2505], ["Mo", "2b", 0.5, 0, 0], ["Mo", "2c", 0.5, 0, 0.5], ["Mo", "4i", 0, 0.1673, 0], ["Ru", "4j", 0, 0.1677, 0.5]], "relaxed_in": "r²SCAN", "before_relaxation": {"source": "a calculated one from the Alexandria database", "space_group": "Cmmm", "cell": {"a": 4.321, "b": 12.951, "c": 6.101}, "sites": [["V", "4k", 0, 0, 0.2505], ["V", "8n", 0, 0.333, 0.2496], ["Mo", "2b", 0.5, 0, 0], ["Mo", "2c", 0.5, 0, 0.5], ["Mo", "4i", 0, 0.1674, 0], ["Ru", "4j", 0, 0.1677, 0.5]]}}, "notes_on_the_results": {"notes": ["The relaxed crystal is itself among the listed phases, one from Alexandria.", "No lower state came from starting with parallel or opposed spins."]}, "run_times": {"relaxation_and_ground_state": ["The learned potential PET-OMat, first guess at the structure, which DFT may not use (12 atoms): 7 s on 4 vCPUs (AMD EPYC).", "r²SCAN single point, 11 runs: from 12 s (12 atoms, 192 k-points, spin-polarised, light settings) to 84 s (24 atoms, 96 k-points, spin-polarised, light settings) on 4 vCPUs, summing to 5.7 min.", "r²SCAN relaxation, 2 runs (12 atoms): 30 s (540 k-points, 4 steps) and 44 s (216 k-points, 5 steps) on 4 vCPUs (Intel Xeon).", "r²SCAN single point with band energies (12 atoms, 270 k-points, bands at 238 k-points): 75 s on 4 vCPUs (Intel Xeon Platinum 8488C).", "Together these used 33 vCPU-minutes."]}}